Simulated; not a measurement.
{"what": "Modifying a surface, as before an etch: added S, on bare HfN(100)", "coverage": "2 S atoms in the cell, which is 2.5 per nm², or 1/4 for each (1×1) cell of the unreconstructed face", "series": "The coverage changes, through 1, 2, 4, 6, 8, 12 and 16 in the cell.", "method": "Plane-wave PAW DFT in our DFT code, with a smooth cutoff centred on 570 eV, a shifted 4×4 mesh, a dipole correction, and Gaussian smearing of 0.2 eV, extrapolated to zero. Slabs and gases were relaxed in r²SCAN+rVV10. RPBE and rev-vdW-DF2 are single points on the r²SCAN+rVV10 structures and lattice, and of those only rev-vdW-DF2 has dispersion. The cell keeps the untreated lattice, so a modified layer can be strained. Energies have no zero-point, thermal or spin–orbit terms, and none is a barrier. Each slab's energy had a search for lower electronic states, spin-polarised ones included. Each gas is the lowest of a few shapes, in each functional's own lowest spin, which needn't be the measured ground state.", "starting_surface": "Hf₃₂N₃₂, over 81.5 Å². The slab was cut from the bulk crystal, with 4 atomic layers. The lowest 2 are held at the bulk's places.", "search": "Basin hopping with short anneals, on the learned potentials PET-MAD-XS and PET-MAD-S (1.6), which have no spin, tried 6,390 structures, with the added atoms on the surface, in its bonds and beneath it. The lowest structures on like materials and with other added elements were also tried here, first on a learned potential. The surface's own atoms could move, but none was added or lost. A structure didn't count if a molecule had come off, if two like added atoms had bonded, if one lay among the held atoms, or if it stood over 6 Å above the starting top. DFT calculated 7 of them and relaxed 4, with PET-MAD-S choosing the optimiser's steps. DFT ranked them without spin, apart from the few that had a search for lower states, and then tried 1 of the others again with spin. The lowest in this cell needn't be the real surface's form, nor one that it can reach.", "known_errors": "This surface's values haven't been checked against measurements. On elemental metals, r²SCAN+rVV10 overbound 14 measured adatoms by a mean 12% of their bonds (0.41 eV), and RPBE erred by 5%. Against nine measured enthalpies of reactions among main-group gases, the bare electronic energies were off by a mean 2% (0.16 eV) in r²SCAN+rVV10, 8% in RPBE, 5% in rev-vdW-DF2 and 2% in HSE06. Against four of tungsten's fluorides, which also lack spin–orbit coupling, r²SCAN+rVV10 overbound by a mean 7% (0.9 eV). Removal energies haven't been checked against measurements, and aren't etch rates. They can jump by several eV between coverages, with how well the hole heals. Of about 1,600 whose remaining atoms another calculation also reached, a fifth were over 10% lower with the rest in its lowest known form. RPBE's removal energies can be far below the others'. In one test each on Si, TiN and HfO₂, relaxing the slabs in RPBE at its own volume raised them by 1, 5 and 19% (up to 0.65 eV), which closed under a fifth of that difference. A second search, twice as hard and from another seed, ended over 0.05 eV a cell above or below the first in 3 of 78 plain overlayers, and in 33 of 76 rebuilt layers. Those 33 differed by a median 3% of the mean reaction energy (0.04 eV), and four by over 10%. On the same structures and one k-point, VASP differed from our DFT code by a mean 0.7% in both 173 reaction energies (0.01 eV) and 100 removal energies (0.03 eV). Lower structures can still have been missed. A rebuilt layer's shift of levels depends on the structure that its search ended in, which all the methods share. In 76 such layers a second search moved it by a mean 22% (0.24 eV) in r²SCAN+rVV10, and by up to 2 eV, with a change of sign. It moved 78 plain overlayers' shifts by a mean 4%, and seven of those by 0.05 to 0.5 eV.", "lowest_structure_in_r²SCAN+rVV10": "Back bonds broken in the cell: 1. Added atoms that lie beneath a neighbour: 0. A structure with no broken back bond, and no added atom beneath a neighbour, is within 0.01 eV for each added atom, which is too near to rank.", "reaction_energies_eV (negative is downhill)": [{"reaction": "1/2 S₂(g) → S(surface)", "mean_from_the_starting_surface": {"r²SCAN+rVV10": -2.97, "RPBE": -2.33, "rev-vdW-DF2": -2.58}, "methods_on_its_sign": "they agree", "mean_from_1_to_2_in_the_cell": {"r²SCAN+rVV10": -2.87, "RPBE": -2.26, "rev-vdW-DF2": -2.51}}, {"reaction": "S(g) → S(surface)", "mean_from_the_starting_surface": {"r²SCAN+rVV10": -5.4, "RPBE": -4.67, "rev-vdW-DF2": -5.04}, "methods_on_its_sign": "they agree"}, {"reaction": "H₂S(g) → S(surface) + H₂(g)", "mean_from_the_starting_surface": {"r²SCAN+rVV10": -2.15, "RPBE": -1.56, "rev-vdW-DF2": -1.81}, "methods_on_its_sign": "they agree"}], "taking_off_an_atom": {"about": "The energy to take one atom of the surface into the gas, alone or with ligands from within 5 Å. PET-MAD-S ranked up to 12 unlike atoms that have enough within that reach, mostly with only their own and the nearest others, and DFT relaxed what the easiest of those left behind. That had no further search, so each value is an upper bound on its reaction's energy in this cell. A lone atom was taken from a modified site. Bonds and moves are net changes, since a like atom can drop into the hole. Only these products were tried.", "from_this_surface": [{"leaves_as": "Hf(g)", "its_unpaired_electrons_in_r²SCAN+rVV10": 2, "energy_eV": {"r²SCAN+rVV10": 8.54, "RPBE": 7.47, "rev-vdW-DF2": 8.63}, "methods_on_the_sign": "they agree", "bonds_cut": {"Hf–N": 5, "Hf–S": 1}, "net_bonds_gained_by_the_rest": {"Hf–N": 1, "Hf–S": 1}, "atoms_tried": 2, "largest_move_of_the_rest_Å": 5.83, "doubts": ["Some of these results are doubtful; see the notes after them."], "notes_on_the_results": {"doubts": ["It's magnetic in r²SCAN+rVV10 (0.8 μB over all atoms) but hardly or not at all in RPBE, so that may be r²SCAN's known excess of magnetism."]}}], "from_the_starting_surface": [{"leaves_as": "Hf(g)", "its_unpaired_electrons_in_r²SCAN+rVV10": 2, "energy_eV": {"r²SCAN+rVV10": 8.68, "RPBE": 7.59, "rev-vdW-DF2": 8.72}, "methods_on_the_sign": "they agree", "bonds_cut": {"Hf–N": 5}, "atoms_tried": 1, "largest_move_of_the_rest_Å": 0.16}]}, "the_modified_layer": {"about": "All in r²SCAN+rVV10, as means over each group. For the surface's own atoms, two numbers are the values before and after the modification. Bonds are judged by distance. A back bond joins two of the starting surface's atoms, other than H and terminal groups, and counts as broken once it's 25% longer or another atom has gone into it. ICOHP (more negative for a stronger covalent bond, and not a bond energy) and the bond order ICOBI come from our DFT code's own, still provisional projection, and compare only between bonds of the same elements. Bader's charges are left out where their basins are in doubt. Löwdin's depend on the projection, and show only trends.", "added_atoms": [{"atoms": "2 S, bonded to 2 Hf", "height_over_those_Å": 1.93, "Bader_charge_e": -1.11, "Löwdin_charge_e": -0.48, "S–Hf": {"length_Å": 2.509, "range_Å": [2.46, 2.56], "ICOHP_eV": -4.63, "ICOBI": 0.91}}], "lowest_and_highest_added_atom_over_the_starting_top_Å": [2.24, 2.24], "mean_distance_to_the_nearest_like_added_atom_Å": {"S": 3.72}, "the_surface's_atoms": [{"atoms": "2 Hf, bonded to 1 S of the added atoms", "rise_Å": 0.3, "Bader_charge_e": [2.04, 2.22], "change_of_Löwdin_charge_e": 0.09, "back_bonds_an_atom": {"before": 5.0, "kept": 5.0}, "kept_back_bonds": {"to": "N", "length_Å": [2.238, 2.312], "ICOHP_eV": [-4.08, -3.42], "ICOBI": [0.585, 0.48]}}, {"atoms": "1 Hf, bonded to 2 S of the added atoms", "rise_Å": 0.64, "Bader_charge_e": [2.04, 2.26], "change_of_Löwdin_charge_e": 0.18, "back_bonds_an_atom": {"before": 5.0, "kept": 4.0, "broken": 1.0}, "kept_back_bonds": {"to": "N", "length_Å": [2.263, 2.373], "ICOHP_eV": [-3.99, -3.0], "ICOBI": [0.563, 0.441]}}], "broken_back_bonds_in_the_cell": 1}, "levels_eV": {"work_function_before_and_after": {"r²SCAN+rVV10": [2.45, 4.67], "RPBE": [2.22, 4.49], "rev-vdW-DF2": [2.84, 4.87]}, "its_change": {"r²SCAN+rVV10": 2.22, "RPBE": 2.27, "rev-vdW-DF2": 2.04}}, "other_structures": {"others_that_r²SCAN+rVV10_relaxed_to_within_0.01_to_0.2_eV_a_cell": 1, "some_with_other_sites_or_bonds (which needn't be the next lowest)": [{"r²SCAN+rVV10_energy_above_this_one_eV_a_cell": 0.0, "added_atoms": "2 S bonded to 2 Hf. Broken bonds of the surface's own: 0."}]}, "structure": {"about": "Relaxed in r²SCAN+rVV10, in Cartesian Å, and without its 32 deepest atoms.", "cell": [[9.03, 0.0, 0.0], [0.0, 9.03, 0.0], [0.0, 0.0, 26.0]], "added": ["S 0.94 8.09 11.08", "S 3.57 5.46 11.08"], "others": ["Hf 2.26 6.77 9.32", "Hf 0.04 8.99 8.98", "Hf 4.47 4.56 8.98", "N 6.74 4.53 8.83", "N 0.02 2.23 8.83", "N 4.50 2.29 8.83", "N 6.80 9.01 8.83", "Hf 2.26 2.26 8.70", "Hf 6.77 6.77 8.70", "Hf 6.77 2.26 8.69", "Hf 4.54 0.02 8.67", "Hf 9.01 4.49 8.67", "N 4.54 6.86 8.66", "N 2.17 4.49 8.66", "N 2.35 0.02 8.66", "N 9.01 6.68 8.66", "N 0.01 9.02 6.63", "N 4.50 4.53 6.63", "N 2.26 6.77 6.60", "N 2.26 2.26 6.59", "N 6.77 6.77 6.59", "N 9.02 4.51 6.57", "N 4.52 0.01 6.57", "N 6.77 2.26 6.55", "Hf 6.74 4.51 6.50", "Hf 6.81 0.00 6.50", "Hf 9.03 2.22 6.50", "Hf 4.52 2.29 6.50", "Hf 0.05 6.79 6.49", "Hf 2.27 4.56 6.49", "Hf 4.47 6.76 6.49", "Hf 2.24 8.98 6.49"]}, "run_times": ["r²SCAN+rVV10 relaxation of the starting surface in our DFT code, with other functionals' single points (64 atoms): 7,246 s on 16 vCPUs (Intel Xeon).", "r²SCAN+rVV10 relaxations of a gas in our DFT code, with other functionals' single points, 5 runs (1 to 3 atoms): 29 to 1,340 s each on 8 vCPUs (AMD EPYC, Intel Xeon).", "relaxations with the treatment undone, on the learned potential PET-MAD-S (1.6): 20 s on 32 vCPUs (AMD EPYC 9755).", "r²SCAN+rVV10 relaxations of the surfaces that products leave behind, in our DFT code, with other functionals' single points, 2 runs (63 to 65 atoms): 1,274 to 2,804 s each on 32 vCPUs (AMD EPYC, AMD EPYC 9755).", "basin hopping on the learned potentials PET-MAD-XS and PET-MAD-S (1.6), 2 runs (66 atoms): 486 to 553 s each on 16 vCPUs (Intel Xeon).", "r²SCAN+rVV10 relaxations of a coverage's candidates in our DFT code, with other functionals' single points, 2 runs (66 atoms): 2,986 to 3,940 s each on 32 vCPUs (AMD EPYC 9755).", "relaxations with a learned potential, and not DFT (66 atoms): 1 s on one shared H100."]}